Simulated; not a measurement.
{"material": "amorphous In₇₉Ga₁₄W₇ oxide", "family": "amorphous oxide semiconductors", "design": {"base": "In", "second": "W", "second_percent": 7, "third": "Ga", "third_percent": 14, "fourth": null, "fourth_percent": 0}, "nominal_atomic_percent": {"Ga": 5.37, "In": 30.33, "O": 61.61, "W": 2.69}, "method": "One cell of this glass, which learned potentials quenched from the melt and DFT then relaxed. One cell's values scatter about the glass's. Springs kept the hot anions from pairing. So fast a quench leaves more disorder than a real glass has, and the composition may really crystallise or unmix. VASP then calculated the cells in r²SCAN+rVV10 at one k-point, without spin. A cell counts as relaxed if no force is over 0.15 eV/Å. A learned potential proposes how the ions follow a strain or a field, and directions in which it slides are pinned. That can leave one cell's modulus a fifth too high. The moduli are Voigt's averages, an upper bound. Neighbours are counted within 1.32 times the cation's usual distance to its three nearest anions, and their means are over the cations. The mean bond length averages each kind of bond's median. The formation energy is from the elements' crystals and molecules, whose runs had their own cutoff and k-meshes, with no correction. The electrons' responses are plain r²SCAN's. ε∞ is from our DFT code, by perturbation theory on a 3×3×3 mesh, with the cells as VASP had relaxed them. The ions' part of κ is VASP's, with Born charges from a finite field at one k-point. The spectrum is VASP's, of independent electrons on a 3×3×3 mesh, with the empty bands raised by HSE06's shift. Tauc's line is fitted where α is 30,000 to 200,000 per cm, and no gap is given where it ends well below the cells' lowest transitions. The index is at 633 nm, from our DFT code's ε∞, with that spectrum's dispersion.", "check_against_measurements": {"summary": "Against measurements on dense films and bulk glasses of oxides and oxynitrides, this method's mean error, and its root-mean-square error in a change, were: density 1% low and 5% (45 cases); Young's modulus 18% low and 21% (29 cases); index 1% high and 3% (34 cases); dielectric constant κ 3% low and 37% (76 cases); Tauc gap 13% low and 23% (31 cases, and 1 with no value). Over amorphous materials of all sorts, they were 1% high and 2% for 50 bond lengths, and 1% high and 13% for 53 coordination numbers. No formation energy or thermal conductivity was compared. Those cases had ε∞ from VASP's finite field at one k-point, so the index and κ with our DFT code's ε∞ haven't been compared with measurements.", "properties": {"density": {"bar": "met", "least_change_taken_as_resolved": "12%"}, "Young's modulus": {"bar": "missed, with an error in a change of 21% (23% among films), against a bar of 11% and 64% for predicting no change", "least_change_taken_as_resolved": "26%"}, "refractive index": {"bar": "missed, with an error in a change of 4.1% among films, against a bar of 3.5% and 19% for predicting no change", "least_change_taken_as_resolved": "7%"}, "dielectric constant κ": {"bar": "missed, with an error in a change of 37% (45% among films), against a bar of 15% and 90% for predicting no change", "least_change_taken_as_resolved": "57%"}, "mean bond length": {"bar": "missed, with an error in a change of 2.7% among films, against a bar of 2% and 22% for predicting no change", "least_change_taken_as_resolved": "4%"}, "mean coordination number": {"bar": "missed, with an error in a change of 13% (15% among films), against a bar of 10% and 69% for predicting no change", "least_change_taken_as_resolved": "17%"}}}, "atoms_in_the_cell": {"Ga": 5, "In": 29, "O": 60, "W": 3}, "density_g_per_cm3": 6.785, "youngs_modulus_gpa": 116.557, "mean_coordination": 5.514, "mean_bond_length_angstrom": 2.106, "formation_energy_ev_per_atom": -1.871, "static_dielectric_constant": 16.501, "refractive_index": 2.142, "tauc_gap_ev": 2.705, "bulk_modulus_gpa": 114.049, "shear_modulus_gpa": 43.829, "electronic_dielectric_constant": 4.349, "hse06_gap_between_levels_at_gamma_ev": 2.535, "failures": [], "structure_from_the_learned_potential": {"cubic_cell_side_angstrom": 10.86, "positions_angstrom": {"Ga": [[1.372, 5.231, 2.421], [9.13, 8.434, 2.095], [6.788, 2.885, 0.787], [8.102, 5.201, 2.548], [10.303, 4.711, 4.95]], "In": [[8.413, 2.74, 6.591], [4.973, 8.604, 8.939], [4.24, 4.584, 9.266], [0.947, 3.904, 10.043], [0.817, 2.02, 7.221], [4.729, 4.315, 3.1], [0.438, 0.029, 2.12], [9.987, 6.321, 0.263], [8.144, 8.404, 9.624], [6.077, 1.766, 8.992], [10.493, 9.635, 7.709], [9.055, 2.337, 2.695], [3.524, 9.994, 2.372], [9.38, 10.745, 4.867], [5.885, 6.939, 0.698], [5.938, 5.288, 5.791], [8.012, 4.68, 9.161], [8.277, 7.209, 6.488], [6.666, 10.602, 1.216], [6.976, 10.319, 7.202], [2.64, 5.028, 6.287], [1.668, 2.157, 4.087], [0.524, 6.451, 8.155], [6.054, 8.73, 3.938], [4.405, 2.355, 6.531], [9.45, 1.105, 9.897], [0.146, 7.777, 4.7], [6.23, 1.202, 4.304], [3.326, 7.095, 3.359]], "O": [[9.64, 8.499, 0.324], [0.419, 10.324, 9.782], [7.132, 1.243, 10.706], [5.578, 3.314, 4.808], [6.548, 1.687, 6.88], [3.189, 5.356, 2.093], [0.365, 2.14, 9.222], [2.183, 0.367, 6.891], [3.227, 9.14, 9.981], [9.651, 0.888, 1.114], [6.676, 7.078, 5.081], [2.944, 3.487, 10.693], [6.358, 8.898, 10.712], [7.667, 4.946, 7.028], [8.388, 2.591, 8.725], [5.419, 10.617, 2.904], [7.462, 9.018, 2.385], [4.816, 6.57, 9.794], [10.202, 9.381, 3.273], [2.063, 4.965, 8.505], [8.848, 4.124, 3.837], [10.145, 5.12, 9.362], [3.883, 8.976, 7.056], [0.98, 6.164, 6.113], [3.392, 2.601, 3.011], [4.18, 2.493, 8.564], [10.193, 0.636, 6.724], [9.544, 7.549, 8.201], [7.069, 1.702, 2.365], [10.347, 3.517, 6.36], [1.267, 6.977, 3.128], [6.31, 5.632, 2.373], [1.24, 8.434, 8.329], [9.263, 6.584, 2.235], [7.13, 10.15, 5.146], [5.535, 10.622, 8.594], [1.584, 1.81, 1.408], [5.039, 3.151, 1.336], [4.018, 5.658, 4.717], [8.648, 10.33, 8.715], [0.919, 4.185, 3.89], [9.569, 8.928, 5.919], [0.361, 4.734, 1.006], [10.637, 1.334, 3.699], [6.865, 8.231, 7.831], [1.094, 7.169, 10.56], [8.317, 3.862, 1.19], [6.236, 3.81, 9.956], [4.653, 8.077, 2.069], [9.523, 6.364, 5.027], [1.735, 9.514, 1.223], [1.549, 9.043, 5.544], [2.167, 0.105, 3.665], [7.824, 6.385, 10.453], [8.259, 1.664, 4.767], [4.522, 4.702, 7.153], [3.902, 8.899, 4.369], [4.387, 0.535, 5.429], [2.368, 2.915, 5.978], [3.993, 0.661, 0.71]], "W": [[1.501, 8.919, 10.246], [3.316, 2.248, 1.141], [3.048, 9.994, 5.879]]}}, "structure_relaxed_by_dft": {"cubic_cell_side_angstrom": 10.83, "positions_angstrom": {"Ga": [[1.366, 5.215, 2.401], [9.114, 8.425, 2.082], [6.798, 2.879, 0.78], [8.082, 5.201, 2.575], [10.313, 4.731, 4.966]], "In": [[8.395, 2.749, 6.575], [4.945, 8.585, 8.904], [4.22, 4.566, 9.233], [0.94, 3.894, 10.016], [0.831, 2.034, 7.222], [4.701, 4.303, 3.074], [0.427, 0.031, 2.111], [9.951, 6.282, 0.271], [8.125, 8.383, 9.594], [6.038, 1.751, 8.984], [10.491, 9.61, 7.675], [9.043, 2.349, 2.696], [3.514, 9.981, 2.365], [9.356, 10.728, 4.86], [5.859, 6.915, 0.687], [5.923, 5.251, 5.753], [7.988, 4.667, 9.134], [8.235, 7.193, 6.471], [6.621, 10.575, 1.196], [6.963, 10.298, 7.177], [2.638, 5.019, 6.258], [1.679, 2.143, 4.084], [0.507, 6.417, 8.124], [6.032, 8.703, 3.919], [4.386, 2.345, 6.529], [9.431, 1.098, 9.864], [0.129, 7.771, 4.677], [6.211, 1.207, 4.29], [3.31, 7.081, 3.336]], "O": [[9.649, 8.474, 0.311], [0.429, 10.288, 9.769], [7.137, 1.229, 10.665], [5.557, 3.301, 4.773], [6.525, 1.706, 6.876], [3.184, 5.363, 2.055], [0.386, 2.117, 9.219], [2.195, 0.4, 6.876], [3.213, 9.09, 9.977], [9.63, 0.903, 1.111], [6.639, 7.056, 5.064], [2.921, 3.503, 10.672], [6.334, 8.872, 10.677], [7.647, 4.934, 7.003], [8.392, 2.594, 8.703], [5.401, 10.596, 2.901], [7.445, 9.011, 2.372], [4.777, 6.549, 9.756], [10.177, 9.371, 3.272], [2.055, 4.939, 8.456], [8.835, 4.114, 3.856], [10.111, 5.091, 9.333], [3.873, 8.962, 7.019], [0.946, 6.121, 6.067], [3.366, 2.604, 2.97], [4.133, 2.468, 8.566], [10.186, 0.646, 6.708], [9.508, 7.512, 8.171], [7.061, 1.704, 2.359], [10.336, 3.52, 6.368], [1.25, 6.967, 3.109], [6.284, 5.617, 2.367], [1.223, 8.386, 8.334], [9.249, 6.577, 2.242], [7.104, 10.122, 5.124], [5.505, 10.594, 8.562], [1.609, 1.735, 1.383], [5.031, 3.126, 1.315], [3.994, 5.643, 4.698], [8.631, 10.298, 8.679], [0.93, 4.165, 3.878], [9.518, 8.914, 5.909], [0.326, 4.675, 1.019], [10.616, 1.331, 3.691], [6.83, 8.206, 7.81], [1.104, 7.103, 10.548], [8.319, 3.875, 1.186], [6.215, 3.8, 9.924], [4.651, 8.06, 2.056], [9.466, 6.365, 4.997], [1.721, 9.463, 1.258], [1.492, 9.043, 5.573], [2.187, 0.091, 3.72], [7.794, 6.371, 10.433], [8.24, 1.668, 4.761], [4.52, 4.67, 7.13], [3.873, 8.872, 4.357], [4.386, 0.54, 5.413], [2.369, 2.917, 5.961], [4.039, 0.632, 0.671]], "W": [[1.486, 8.869, 10.254], [3.331, 2.222, 1.097], [3.025, 9.985, 5.842]]}}, "run_times": ["r²SCAN response to a field in our DFT code, 4 runs (97 to 102 atoms): 30 to 36 s each on one H100."]}